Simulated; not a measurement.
{"formula": "HfZr4TiSi4", "space_group": "P4/m", "property": "surface energy and work function", "of": {"face": "(2 0 1)", "termination": "2 Si, with 2 Zr at 0.24 Å beneath it as cut"}, "method": {"name": "r²SCAN on a slab", "program": "dft", "known_error": "In our r²SCAN tests on four faces of Fe and Ni, work functions were 0.25 to 1.0 eV too low, and Fe's mean surface energy matched measurement; other magnets' are untested."}, "notes": ["The slab was started in the crystal's magnetic order, and no other was tried at the face.", "The surface stress is rough: in our test on one face of a metal, it went from 0.8 to 1.9 N/m with the mesh and the thickness.", "The moments are sizes, for each element's outermost atoms, however deep those lie. Each is within a sphere whose radius is about 0.4 of its atom's shortest bond, so a change in that bond at the face changes the value by that alone.", "The cut breaks 16.9 Zr–Si (2.73 to 2.83 Å), 8.4 Zr–Zr (3.42 to 3.67 Å), 5.6 Hf–Zr (3.20 Å), 5.6 Zr–Ti (3.17 Å), 2.8 Hf–Si (2.77 Å), 2.8 Ti–Si (2.75 Å) and 1.4 Hf–Hf (3.74 Å) bonds per nm², for the two new faces together.", "The slab is bare and stoichiometric. A learned potential (PET-OMat) chose its cut and starting positions, from which r²SCAN relaxed it. A reconstruction may have been missed, and no other thickness was tried.", "The values leave out spin–orbit coupling.", "The remaining notes are on the crystal's structure and ground state.", "r²SCAN can give a metal moments that are too large, or that the real one lacks, and can choose the wrong order."], "structure": {"cell": {"a": 6.968, "c": 3.737}, "sites": [["Hf", "1a", 0, 0, 0], ["Zr", "4k", 0.1755, 0.3283, 0.5], ["Ti", "1c", 0.5, 0.5, 0], ["Si", "4j", 0.1252, 0.623, 0]], "relaxed_in": "r²SCAN", "starting_structure": "a calculated one, made by putting other elements into a structure from the Materials Project or the Crystallography Open Database and relaxing it with the learned potential PET-OMat", "slab": {"atoms": 60, "thickness_A": 15.3, "surface_cell": {"a": 6.97, "b": 10.22, "gamma": 90.0}}}, "values": {"surface_energy_J_per_m2": 1.96, "work_function_eV": 4.09, "tensile_surface_stress_averaged_over_directions_N_per_m": 1.4, "outer_atoms_move_out_from_slab_middle_A": {"Si": 0.01}, "moment_within_spheres_of_topmost_atoms_μB": {"Ti": 1.18}, "their_moment_within_spheres_in_the_crystal_μB": {"Ti": 0.84}}, "ground_state": {"method": "r²SCAN", "program": "dft", "energy_above_hull_meV_per_atom": 15, "magnetic_order": "antiferromagnetic"}, "run_times": {"this_property": ["The learned potential PET-OMat, first guess at the structure, which DFT may not use (20 atoms): 13 s on 4 vCPUs (AMD EPYC).", "The learned potential PET-OMat, screening and relaxations of candidate slabs, 5 runs: from 53 s (at most 96 atoms, 1 face) to 2.5 min (at most 96 atoms, 8 faces) on 16 vCPUs (AMD EPYC), summing to 9.2 min.", "r²SCAN relaxation in a fixed cell, 6 runs (spin-polarised, cell with vacuum): from 5.3 min (40 atoms, 30 k-points, 5 steps) to 14 min (60 atoms, 20 k-points, 6 steps) on 16 vCPUs (Intel Xeon), summing to 52 min.", "r²SCAN relaxation in a fixed cell (80 atoms, 15 k-points, spin-polarised, cell with vacuum, 5 steps): 14 s on one H100 GPU.", "r²SCAN single point, 6 runs (spin-polarised): from 2.4 min (20 atoms, 672 k-points) to 9.8 min (60 atoms, 48 k-points, cell with vacuum) on 16 vCPUs, summing to 35 min.", "r²SCAN single point, 3 runs (spin-polarised): from 9 s (20 atoms, 624 k-points) to 13 s (80 atoms, 32 k-points, cell with vacuum) on one H100 GPU, summing to 32 s.", "Together these used 26 vCPU-hours and 46 s of an H100.", "These runs were for 5 cuts of its faces together."]}}